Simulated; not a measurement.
{"formula": "YNiSi2", "space_group": "Cmcm", "property": "surface energy and work function", "of": {"face": "(1 0 0)", "termination": "YNiSi2, with YNiSi2 at 1.99 Å beneath it as cut"}, "method": {"name": "r²SCAN on a slab", "program": "dft", "known_error": "In our r²SCAN tests, work functions were 0.2 eV too low on average and up to 0.7 (37 faces of 16 crystals), and five elements' mean surface energies within 21% of measurement; compounds' are untested."}, "notes": ["The slab has no spin, so any moment that Ni would take up at the face is left out.", "The surface stress is rough: in our test on one face of a metal, it went from 0.8 to 1.9 N/m with the mesh and the thickness.", "The cut breaks 24.7 Y–Si (3.01 to 3.12 Å), 12.4 Y–Ni (3.05 Å) and 6.2 Ni–Si (2.32 Å) bonds per nm², for the two new faces together.", "The slab is bare and stoichiometric. A learned potential (PET-OMat) chose its cut and starting positions, from which r²SCAN relaxed it. A reconstruction may have been missed, and no other thickness was tried."], "values": {"surface_energy_J_per_m2": 1.66, "work_function_eV": 4.2, "tensile_surface_stress_averaged_over_directions_N_per_m": 1.8, "outer_atoms_move_out_from_slab_middle_A": {"Y": -0.07, "Ni": -0.05, "Si": 0.1}}, "structure": {"cell": {"a": 3.988, "b": 16.358, "c": 3.958}, "sites": [["Y", "4c", 0, 0.1061, 0.25], ["Ni", "4c", 0, 0.3219, 0.25], ["Si", "4c", 0, 0.4597, 0.25], ["Si", "4c", 0, 0.7498, 0.25]], "relaxed_in": "r²SCAN", "starting_structure": "a calculated one from the Materials Project", "slab": {"atoms": 48, "thickness_A": 12.0, "surface_cell": {"a": 3.96, "b": 16.36, "gamma": 90.0}}}, "ground_state": {"method": "r²SCAN", "program": "dft", "energy_above_hull_meV_per_atom": 0, "magnetic_order": "none"}, "run_times": {"this_property": ["The learned potential PET-OMat, first guess at the structure, which DFT may not use (8 atoms): 13 s on 4 vCPUs (AMD EPYC).", "The learned potential PET-OMat, screening and relaxations of candidate slabs, 3 runs (at most 112 atoms): from 18 s (1 face) to 4.2 min (14 faces) on 16 vCPUs, summing to 5.0 min.", "r²SCAN relaxation in a fixed cell (40 atoms, 28 k-points, cell with vacuum, 5 steps): 68 s on 16 vCPUs (Intel Xeon).", "r²SCAN single point (40 atoms, 60 k-points, cell with vacuum): 46 s on 16 vCPUs (AMD EPYC).", "r²SCAN single point, 3 runs (8 atoms): from 24 s (1,666 k-points) to 74 s (1,848 k-points) on 4 vCPUs, summing to 2.6 min.", "r²SCAN relaxation in a fixed cell, 2 runs (cell with vacuum, 5 steps): 29 s (24 atoms, 50 k-points) and 45 s (48 atoms, 30 k-points) on 16 vCPUs (Intel Xeon).", "r²SCAN single point, 2 runs (cell with vacuum): 44 s (24 atoms, 98 k-points) and 81 s (48 atoms, 56 k-points) on 16 vCPUs (Intel Xeon).", "Together these used 2.9 vCPU-hours.", "These runs were for 3 cuts of its faces together."]}}